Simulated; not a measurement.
{"formula": "Cr5(PO4)4", "space_group": "P-1", "property": "orbital make-up of the electronic states", "method": {"name": "r²SCAN+U (U = 1 eV on Cr), with Löwdin's projections of the states", "program": "our DFT code", "known_error": "In our tests on eleven compounds of Cr to Ni, VASP's U, which acts on other orbitals than our DFT code's, gave the d states 1 to 9 points more of the valence edge, in one made the lowest empty state another band's, and moved the d states' centre up by up to 0.4 eV and the anion's p down by up to 0.6 in the five where those were compared, while another choice of orbitals often changes a share by 10 to 60% of itself."}, "notes": ["Our DFT code projects the states on free atoms' orbitals, made orthogonal by Löwdin's method, and our own script averages over energy, so counts and shares are approximate.", "A shell's centre is the mean energy of the middle 80% of its filled states, over all its element's atoms, and its marks are the means around their 10% and 90% points. Its count includes its share of the bonds, so a formally empty shell has one too.", "What a shell has below the lowest energy that is counted, as in the 2s bands of N, O and F, is left out, so its count can be short.", "Energies are from the valence-band top, and states are counted down to −12 eV. A shell may have gaps between its marks, so its centre is a mean and needn't be a level. Weight in a distant band can pull a mark far out, and the centre too.", "The U lowers the filled states of the shell that it acts on and raises the empty ones, so these figures depend on its size.", "The shares of the highest filled and the lowest empty state are means over any states that are degenerate with them. Those within 0.3 eV can differ, since a flatter band nearby can outweigh that state.", "The rest of the states lies in shells that aren't named, such as most elements' outer s, or in no orbital, as between the atoms. Most metals' empty p shells aren't projected on, so their neighbours' counts and shares take in part of that weight.", "The remaining notes are on the crystal's structure and ground state.", "In our tests on oxides, the gap in r²SCAN with a U missed measured ones by 0.5 eV on average, and was about as often too wide as too narrow.", "r²SCAN+U can choose the wrong magnetic order, or give one to a crystal that really has none."], "caution": "The crystal's structure or ground state is in some doubt; see the notes after the results.", "values": {"filled_shells": {"Cr 3d": {"electrons_per_atom": 4.2, "centre_eV": -2.75, "lower_mark_eV": -7.1, "upper_mark_eV": -0.5}, "P 3p": {"electrons_per_atom": 1.0, "centre_eV": -7.87, "lower_mark_eV": -8.9, "upper_mark_eV": -4.7}, "O 2p": {"electrons_per_atom": 5.0, "centre_eV": -5.71, "lower_mark_eV": -9.1, "upper_mark_eV": -3.2}}, "shares_within_0.3_eV_of_the_valence_band_top_percent": {"Cr 3d": 81, "O 2p": 11, "P 3p": 1, "the rest": 7}, "shares_within_0.3_eV_of_the_conduction_band_bottom_percent": {"Cr 3d": 70, "O 2p": 19, "P 3p": 2, "the rest": 10}, "shares_of_the_highest_filled_state_percent": {"Cr 3d": 80, "O 2p": 12, "P 3p": 1, "the rest": 7}, "shares_of_the_lowest_empty_state_percent": {"Cr 3d": 71, "O 2p": 16, "P 3p": 2, "the rest": 11}, "other_spins_edge_below_the_valence_band_top_eV": 0.46, "other_spins_edge_above_the_conduction_band_bottom_eV": 0.01, "top_and_bottom_have_opposite_spins": false}, "structure": {"cell": {"a": 5.111, "b": 7.924, "c": 8.124, "alpha": 112.59, "beta": 92, "gamma": 98.46}, "sites": [["Cr", "1a", 0, 0, 0], ["Cr", "2i", 0.1127, 0.2556, 0.7659], ["Cr", "2i", 0.3711, 0.5874, 0.3476], ["P", "2i", 0.1296, 0.1941, 0.4193], ["P", "2i", 0.3606, 0.6939, 0.9711], ["O", "2i", 0.044, 0.0039, 0.2635], ["O", "2i", 0.0941, 0.7487, 0.4552], ["O", "2i", 0.1971, 0.6556, 0.1137], ["O", "2i", 0.2656, 0.8358, 0.9149], ["O", "2i", 0.2354, 0.3363, 0.3482], ["O", "2i", 0.3356, 0.1759, 0.5579], ["O", "2i", 0.3248, 0.504, 0.8024], ["O", "2i", 0.3419, 0.2519, 0.9611]], "relaxed_in": "r²SCAN+U (U = 1 eV on Cr)", "starting_structure": "a calculated one from the Materials Project"}, "ground_state": {"method": "r²SCAN+U", "program": "our DFT code", "energy_above_hull_meV_per_atom": 45, "magnetic_order": "ferrimagnetic", "kind_of_order_is_decided_in_this_method": false}, "notes_on_the_results": {"notes": ["The remaining notes are on the crystal's structure and ground state.", "The magnetic order is undecided, since the lowest states are too close to rank with confidence.", "The gap depends on the order: in r²SCAN+U and on the same k-points, another state, with opposed spins and no net moment, has a gap that is 0.06 eV narrower.", "In its magnetic order, a distortion shifts atoms by up to 0.01 Å, which is averaged out in the structure that is given.", "The electrons with a U may settle in several states, and this is the lowest that a search found in this cell."]}, "run_times": {"this_property": ["Our DFT code, r²SCAN+U single point with density of states (25 atoms, 80 k-points, 704-point k-mesh for the density of states, spin-polarised): 18 min on 16 vCPUs (AMD EPYC)."]}}